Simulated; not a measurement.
{"formula": "Sr3B2S6", "space_group": "C2/c", "property": "point defect", "of": {"defect": "S on B's site"}, "method": {"name": "DD-RSH-CAM supercell at one k-point, with the atoms held where r²SCAN left them after a search in PBEsol, and corrected for its size", "program": "VASP 6.6.1, with our DFT code for the band gap and the permittivities, and pydefect 0.10.1 for the correction"}, "notes": ["Charges from +3 to −3 were calculated, in a supercell of 66 atoms whose images lie 10.2 Å apart. There, at one mean-value k-point, away from Γ, VASP relaxed 27 defect structures with PBEsol, and then, with r²SCAN, the best at each charge that the defect held. A relaxation stops, often at its first step in the second functional, once it is predicted to gain under 4 meV more in the first or 8 meV in the second, and that gain is counted. One that runs out of steps may have up to 50 meV left. The size correction (after Kumagai and Oba) uses a static permittivity of 8.8 to 9.2 by axis.", "Only the nearest neighbours are listed, so longer bonds may be left out.", "The remaining notes are on the crystal's structure and ground state.", "The gap in r²SCAN is typically 20 to 30% too narrow, by our tests."], "structure": {"cell": {"a": 10.241, "b": 6.646, "c": 15.512, "beta": 102.3}, "sites": [["Sr", "4e", 0, 0.0192, 0.25], ["Sr", "8f", 0.1628, 0.4862, 0.5868], ["B", "8f", 0.1386, 0.3967, 0.8649], ["S", "8f", 0.0744, 0.2027, 0.9294], ["S", "8f", 0.111, 0.3416, 0.3923], ["S", "8f", 0.2218, 0.3069, 0.7801]], "relaxed_in": "r²SCAN", "starting_structure": "a measured one from the Crystallography Open Database"}, "values": {"host_band_gap_eV": 4.23, "stable_charges": [1, -1, -3], "transition_levels": [{"charges": "+1/-1", "above_valence_band_eV": 1.84, "below_conduction_band_eV": 2.39}, {"charges": "-1/-3", "above_valence_band_eV": 3.29, "below_conduction_band_eV": 0.94}]}, "ground_state": {"method": "r²SCAN", "program": "our DFT code", "energy_above_hull_meV_per_atom": 0, "magnetic_order": "none"}, "notes_on_the_results": {"notes": ["VASP then ran DD-RSH-CAM on six of the defect's structures and on the perfect cell, with the atoms held. Those are the states that were stable in r²SCAN or might become so, and the hybrid hasn't tested any other charge. The valence-band top is the perfect cell's highest level, moved by r²SCAN's step from its k-point to the true top, and the gap of 4.2 eV is DD-RSH-CAM's by our DFT code. DD-RSH-CAM's share of exact exchange falls from 100% at short range to 24% at long range, which is the inverse of the crystal's electronic permittivity, and is half way between at 0.4 Å.", "As the Fermi level rises through the gap, the defect's charge goes from +1 to −1, then −3. (+1/−1) lies 1.84 eV above the valence-band top and 2.39 eV below the conduction-band bottom. It takes more than one electron at once (negative U), and there the charge 0 lies 0.24 eV higher. (−1/−3) lies 3.29 eV above the valence-band top and 0.94 eV below the conduction-band bottom. It takes more than one electron at once (negative U), and there the charge −2 lies 0.28 eV higher.", "Counting from the valence-band top, the study from r²SCAN's energies, in HSE06's gap of 3.3 eV, has (+1/0) unsettled at 1.10 eV; (0/−1) at 1.36 eV; (−1/−3) at 2.70 eV. That puts (0/−1) 1.94 eV and (−1/−3) 0.60 eV below HSE06's conduction-band bottom. That study's energy at a charge of 0 isn't plain r²SCAN's, whose self-interaction tends to spread a carrier. The trapped hole's energy is taken from its orbital, as calculated in the same structure without that carrier.", "At a charge of +1, it has 3 S at 2.05 Å, where B had 3 S at 1.83 Å, and lies 0.7 Å off the site. At a charge of −1, it has 2 S at 2.05 Å, where B had 3 S at 1.83 Å (of which 1 S is now 3.44 Å away), and lies 1.5 Å off the site. At a charge of −3, it has 1 B at 2.04 Å, 1 S at 2.07 Å and 1 Sr at 2.98 Å, where B had 3 S at 1.83 Å (of which 2 S are now 3.12 to 3.68 Å away), and lies 1.9 Å off the site.", "With self-interaction taken out, the study in r²SCAN traps a hole 1.36 eV from the valence-band top, at a charge of 0. Methods can differ by half an eV or more on such a carrier, even on one structure."], "on_the_method": {"known_error": "This sort of defect wasn't checked systematically, but donors' levels deeper than 0.1 eV were 0.4 eV from measured ones on average, and anion vacancies' 0.2 eV."}}, "run_times": {"this_property": ["Our DFT code, r²SCAN DFPT permittivity and Born charges with their ground state (22 atoms, 32 k-points, further k-points of its own for the field's response): 33 s on 16 vCPUs (AMD EPYC).", "Our DFT code, RPA@r²SCAN dielectric matrix at one q-point with its ground state (22 atoms, 3 k-points, 2,151 empty bands, 100 eV screening cutoff): 1.9 min on 16 vCPUs (AMD EPYC).", "Our DFT code, DD-RSH-CAM single point (22 atoms, 30 k-points): 1.9 min on 32 vCPUs (AMD EPYC).", "Our DFT code, DD-RSH-CAM's screened stand-in single point with band energies (22 atoms, 30 k-points, bands at 4 k-points): 3.0 min on 32 vCPUs (AMD EPYC).", "Our DFT code, r²SCAN single point (22 atoms, 24 k-points): 12 s on 4 vCPUs (AMD EPYC).", "Our DFT code, HSE06 single point with band energies (22 atoms, 30 k-points, bands at 4 k-points): 2.3 min on 32 vCPUs (AMD EPYC).", "Our DFT code, r²SCAN single point with band energies (22 atoms, 36 k-points, bands at 4 k-points): 18 s on 4 vCPUs (AMD EPYC).", "Our DFT code, r²SCAN DFPT Γ-point phonons, permittivity and Born charges with their ground state (22 atoms, 32 k-points, further k-points of its own for the field's response): 81 s on 16 vCPUs (AMD EPYC).", "pydefect, finite-size charge corrections, 38 runs: 2 to 4 s each on 4 vCPUs (AMD EPYC), summing to 93 s.", "Its runs, timed or not, include those on the perfect crystal, and the semilocal search for the defect's structures."]}}